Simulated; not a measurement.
{"formula": "YbRhB4", "space_group": "Pbam", "property": "plasma frequency and Fermi velocity", "method": {"name": "r²SCAN", "program": "The DFT code and BoltzTraP2 26.3.1", "known_error": "In our tests on 28 metals, its plasma frequencies missed the measured ones by 13% in the median and were mostly too high, most of all in the magnets Fe and FeSn, at 1.7 and 2.6 times the measured."}, "notes": ["BoltzTraP2 interpolated the bands from 402 irreducible k-points. The sums over the Fermi surface are at 300 K, without spin–orbit coupling. The plasma frequency is Drude's, unscreened. All electrons are taken to have one mean free path λ, which isn't calculated. Correlations that make electrons heavier are left out.", "The remaining notes are on the crystal's structure and ground state.", "r²SCAN binds trivalent Yb too weakly, by about 0.6 eV for each Yb atom beyond its usual error, and divalent YbCl₂ by 0.4, in our tests against measurement. It also puts Yb's filled 4f levels too high, which narrows the gap of a compound of divalent Yb or closes it."], "caution": "The crystal's structure or ground state is in some doubt; see the notes after the results.", "structure": {"cell": {"a": 5.944, "b": 11.509, "c": 3.488}, "sites": [["Yb", "4g", 0.13, 0.1494, 0], ["Rh", "4g", 0.1415, 0.4065, 0], ["B", "4h", 0.0254, 0.6922, 0.5], ["B", "4h", 0.1131, 0.5471, 0.5], ["B", "4h", 0.1352, 0.9698, 0.5], ["B", "4h", 0.2095, 0.8137, 0.5]], "relaxed_in": "r²SCAN", "starting_structure": "a calculated one from the Materials Project"}, "values": {"plasma_frequency_eV": 1.98, "rms_fermi_velocity_1e5_m_per_s": 1.9, "resistivity_times_mean_free_path_1e-16_ohm_m2": 25.5, "lowest_plasma_frequency_eV": 1.77, "highest_plasma_frequency_eV": 2.18, "resistivity_times_mean_free_path_along_best_axis_1e-16_ohm_m2": 21.1, "resistivity_times_mean_free_path_along_worst_axis_1e-16_ohm_m2": 35.5}, "ground_state": {"method": "r²SCAN", "program": "dft", "energy_above_hull_meV_per_atom": 0, "magnetic_order": "none"}, "notes_on_the_results": {"notes": ["The plasma frequency is 2.18 eV along c, 1.98 along a and 1.77 along b, with a root mean square of 1.98. On their own k-mesh, these sums have 0.42 states per eV and atom at the Fermi level.", "The resistivity times λ is 21.1 × 10⁻¹⁶ Ω m² along c, 23.8 along a and 35.5 along b, with a harmonic mean of 25.5.", "The remaining notes are on the crystal's structure and ground state.", "Spin–orbit coupling takes the ground state's density of states at the Fermi level from 0.43 to 0.71 per eV per atom. So large a change may come from a sharp peak, and is then unreliable."]}, "run_times": {"this_property": ["r²SCAN single point with band energies, 5 runs (24 atoms, 210 k-points): from 20 s (bands at 66 k-points) to 64 s (bands at 402 k-points) on 16 vCPUs (AMD EPYC), summing to 3.4 min.", "BoltzTraP2, band interpolation and Boltzmann transport, 3 runs (24 atoms): from 10 s (28 bands, 66 irreducible k-points) to 11 s (30 bands, 402 irreducible k-points) on 4 vCPUs (AMD EPYC), summing to 32 s.", "Together these used 57 vCPU-minutes."]}}